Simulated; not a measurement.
{"formula": "Ca2Au5Zn12", "space_group": "R-3m", "property": "plasma frequency and Fermi velocity", "method": {"name": "r²SCAN", "program": "The DFT code and BoltzTraP2 26.3.1", "known_error": "In our tests on 28 metals, its plasma frequencies missed the measured ones by 13% in the median and were mostly too high, most of all in the magnets Fe and FeSn, at 1.7 and 2.6 times the measured."}, "notes": ["BoltzTraP2 interpolated the bands from 1353 irreducible k-points. The sums over the Fermi surface are at 300 K, without spin–orbit coupling. The plasma frequency is Drude's, unscreened. All electrons are taken to have one mean free path λ, which isn't calculated. Correlations that make electrons heavier are left out."], "values": {"plasma_frequency_eV": 4.31, "rms_fermi_velocity_1e5_m_per_s": 6.02, "resistivity_times_mean_free_path_1e-16_ohm_m2": 17.9, "lowest_plasma_frequency_eV": 4.17, "highest_plasma_frequency_eV": 4.58, "resistivity_times_mean_free_path_along_best_axis_1e-16_ohm_m2": 16.5, "resistivity_times_mean_free_path_along_worst_axis_1e-16_ohm_m2": 18.7}, "structure": {"cell": {"a": 9.251, "c": 13.128}, "sites": [["Ca", "6c", 0, 0, 0.338], ["Au", "6c", 0, 0, 0.1065], ["Au", "9d", 0.5, 0, 0.5], ["Zn", "18f", 0.3006, 0, 0], ["Zn", "18h", 0.1608, 0.8392, 0.4881]], "relaxed_in": "r²SCAN", "starting_structure": "a calculated one from the Alexandria database"}, "ground_state": {"method": "r²SCAN", "program": "dft", "energy_above_hull_meV_per_atom": 85, "magnetic_order": "none"}, "notes_on_the_results": {"notes": ["The plasma frequency is 4.17 eV in the ab plane and 4.58 along c, with a root mean square of 4.31. On their own k-mesh, these sums have 0.33 states per eV and atom at the Fermi level.", "The resistivity times λ is 18.7 × 10⁻¹⁶ Ω m² in the ab plane and 16.5 along c, with a harmonic mean of 17.9."]}, "run_times": {"this_property": ["r²SCAN single point with band energies, 10 runs (19 atoms, 175 k-points): from 11 s (bands at 81 k-points) to 2.9 min (bands at 676 k-points) on 16 vCPUs, summing to 12 min.", "BoltzTraP2, band interpolation and Boltzmann transport, 5 runs (19 atoms): from 4 s (7 bands, 213 irreducible k-points) to 12 s (7 bands, 1,353 irreducible k-points) on 4 vCPUs (AMD EPYC), summing to 33 s.", "Together these used 3.2 vCPU-hours."]}}